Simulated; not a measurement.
{"formula": "MgCo2Ge2", "space_group": "I4/mmm", "property": "Bader charges", "method": {"name": "r²SCAN, with Bader's analysis of the density", "program": "our DFT code", "known_error": "In our tests on over 100 crystals, our DFT code's and VASP's mean charges of an element differed by 0.01 e in the median, and by about 0.3 e at most, in perchlorates, where our DFT code's match a calculation with all the electrons."}, "notes": ["A Bader charge is not an oxidation state: in a salt it's usually smaller, and in an alloy it also counts how the atoms share the space.", "Our own script averages the atoms' charges, and gives any maximum of the density on a bond between two like atoms of a non-metal or metalloid to those atoms.", "Electrons between the atoms, as in an electride, count as an atom's unless the density has a maximum there.", "The remaining notes are on the crystal's structure and ground state.", "r²SCAN puts the magnetic metals Cr, Fe and Co too low in energy beside many of their compounds, so one that has been made can seem unstable, most of all where that element is among its competing phases."], "values": {"mean_charges_e": {"Mg": 1.66, "Co": -0.29, "Ge": -0.54}, "mean_basin_volumes_Å3": {"Mg": 6.3, "Co": 14.0, "Ge": 19.6}}, "structure": {"cell": {"a": 3.85, "c": 9.92}, "sites": [["Mg", "2a", 0, 0, 0], ["Co", "4d", 0, 0.5, 0.25], ["Ge", "4e", 0, 0, 0.3754]], "relaxed_in": "r²SCAN", "starting_structure": "a calculated one from the Alexandria database"}, "ground_state": {"method": "r²SCAN", "program": "our DFT code", "energy_above_hull_meV_per_atom": 84, "magnetic_order": "none"}, "run_times": {"this_property": ["Our DFT code, r²SCAN single point with Bader charges (5 atoms, 1,200 k-points): 14 s on 4 vCPUs (AMD EPYC)."]}}